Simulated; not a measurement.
{"formula": "Bi7Ta3O18", "space_group": "P1", "property": "point defect", "of": {"defect": "Cl on O's site", "site": ["O", "1a", 0.1179, 0.505, 0.434]}, "method": {"name": "r²SCAN supercell at one k-point, searched from several starting structures in PBEsol, corrected for its size, and set against HSE06's band edges", "program": "VASP 6.6.1, with our DFT code for the band edges and the permittivity, and pydefect 0.10.1 for the correction", "known_error": "Twenty donors' levels were 0.15 eV from measured ones on average, but the seven deeper than 0.1 eV were 0.4 off and the worst 1.4; formation energies were 0.5 eV off for Schottky and Frenkel pairs, nearly all in halides, and a like calculation of neutral oxygen vacancies was 0.8 eV off."}, "notes": ["Charges from +1 to −1 were calculated, in a supercell of 112 atoms whose images lie 10.1 Å apart. There, at one mean-value k-point, away from Γ, VASP relaxed eleven defect structures with PBEsol, and then, with r²SCAN, the best at each charge that the defect held. A relaxation stops, often at its first step in the second functional, once it is predicted to gain under 4 meV more in the first or 8 meV in the second, and that gain is counted. One that runs out of steps may have up to 50 meV left. The size correction (after Kumagai and Oba) uses a static permittivity of 36 to 100 by axis. Of three sites it is on the one that is lowest at a charge of +1, by 0.08 and 1.65 eV in PBEsol. Its other charges were started only there, and on another site its levels may differ. Of the 36 sites that O has, only three were calculated.", "The remaining notes are on the crystal's structure and ground state.", "With spin–orbit coupling a gap in r²SCAN is usually too narrow, so it needn't be nearer the real one than the gap without."], "caution": "Some of these results are doubtful; see the notes after them.", "values": {"host_band_gap_eV": 3.66, "stable_charges": [1, 0, -1], "transition_levels": [{"charges": "+1/0", "above_valence_band_eV": 3.02, "below_conduction_band_eV": 0.65, "kind": "electron localised at the defect"}, {"charges": "0/-1", "above_valence_band_eV": null, "below_conduction_band_eV": null}], "formation_energy_with_fermi_level_at_valence_band_top_eV": {"+1": -0.01, "0": 3.01, "-1": 6.15}, "formation_energy_with_fermi_level_in_mid_gap_eV": 1.82, "growth_for_these_energies": {"favours_the_defect": "most", "chemical_potentials_from_elements_at_0_K_eV": {"Cl": -2.39, "O": -2.16}, "in_equilibrium_with": ["elemental Bi", "solid Bi₄Ta₂O₁₁ from the Materials Project", "solid Bi₄TaO₈Cl from the Materials Project"]}, "unpaired_electrons": {"+1": 0, "0": 1, "-1": 0}, "capture_of_a_carrier": {"charge_before": 0, "captures": "hole", "zero_phonon_line_eV": 3.02, "relaxation_energy_eV": 1.23, "mean_phonon_energy_meV": 40, "huang_rhys_factor": 31.1, "classical_barrier_to_nonradiative_capture_eV": 0.64, "emission_peak_if_radiative_eV": 1.78, "emission_width_at_300_K_eV": 0.65}}, "structure": {"cell": {"a": 6.655, "b": 7.613, "c": 16.687, "alpha": 103.15, "beta": 94.23, "gamma": 90.06}, "sites": [["Bi", "1a", 0, 0, 0], ["Bi", "1a", 0.0025, 0.4811, 0.9764], ["Bi", "1a", 0.132, 0.0336, 0.5845], ["Bi", "1a", 0.1297, 0.5413, 0.6197], ["Bi", "1a", 0.2998, 0.9045, 0.7992], ["Bi", "1a", 0.3573, 0.3889, 0.7959], ["Bi", "1a", 0.4681, 0.7556, 0.016], ["Bi", "1a", 0.4751, 0.2534, 0.0173], ["Bi", "1a", 0.6162, 0.8046, 0.616], ["Bi", "1a", 0.6292, 0.2927, 0.5884], ["Bi", "1a", 0.669, 0.0984, 0.2009], ["Bi", "1a", 0.7206, 0.5939, 0.1897], ["Bi", "1a", 0.9013, 0.7033, 0.4116], ["Bi", "1a", 0.9587, 0.2159, 0.4048], ["Ta", "1a", 0.1915, 0.8427, 0.188], ["Ta", "1a", 0.1952, 0.341, 0.1902], ["Ta", "1a", 0.418, 0.4611, 0.4167], ["Ta", "1a", 0.4237, 0.9566, 0.4119], ["Ta", "1a", 0.828, 0.6462, 0.7936], ["Ta", "1a", 0.8334, 0.1417, 0.7908], ["O", "1a", 0.1228, 0.579, 0.7598], ["O", "1a", 0.1276, 0.1781, 0.7781], ["O", "1a", 0.1179, 0.505, 0.434], ["O", "1a", 0.1239, 0.9272, 0.4443], ["O", "1a", 0.1348, 0.5978, 0.2007], ["O", "1a", 0.1625, 0.3143, 0.0606], ["O", "1a", 0.1655, 0.739, 0.0616], ["O", "1a", 0.2421, 0.0777, 0.1605], ["O", "1a", 0.2882, 0.8222, 0.6656], ["O", "1a", 0.303, 0.9275, 0.2993], ["O", "1a", 0.3086, 0.9812, 0.9652], ["O", "1a", 0.3179, 0.3677, 0.2978], ["O", "1a", 0.316, 0.4717, 0.9347], ["O", "1a", 0.333, 0.3243, 0.6473], ["O", "1a", 0.3575, 0.2192, 0.4375], ["O", "1a", 0.4568, 0.9779, 0.5372], ["O", "1a", 0.4601, 0.563, 0.5369], ["O", "1a", 0.4711, 0.6983, 0.3952], ["O", "1a", 0.4912, 0.3664, 0.156], ["O", "1a", 0.4913, 0.7872, 0.1577], ["O", "1a", 0.5472, 0.1005, 0.8026], ["O", "1a", 0.553, 0.7032, 0.8035], ["O", "1a", 0.6449, 0.0378, 0.0725], ["O", "1a", 0.6947, 0.0068, 0.4012], ["O", "1a", 0.6992, 0.4034, 0.4058], ["O", "1a", 0.7378, 0.5294, 0.0644], ["O", "1a", 0.7766, 0.5397, 0.6687], ["O", "1a", 0.7744, 0.1382, 0.6723], ["O", "1a", 0.798, 0.41, 0.8208], ["O", "1a", 0.8812, 0.7813, 0.5385], ["O", "1a", 0.8872, 0.8817, 0.764], ["O", "1a", 0.9038, 0.1604, 0.912], ["O", "1a", 0.9113, 0.8939, 0.197], ["O", "1a", 0.9153, 0.2987, 0.2016], ["O", "1a", 0.9311, 0.7474, 0.9066], ["O", "1a", 0.9693, 0.2572, 0.533]], "relaxed_in": "r²SCAN", "starting_structure": "a measured one from the Crystallography Open Database"}, "ground_state": {"method": "r²SCAN", "program": "our DFT code", "energy_above_hull_meV_per_atom": 3, "magnetic_order": "none"}, "notes_on_the_results": {"notes": ["Aligned by the mean electrostatic potential, HSE06's valence-band top lies 0.47 eV below r²SCAN's, and its conduction-band bottom 0.21 eV above r²SCAN's, whose gap is 2.98 eV with the supercell's settings. These values leave out spin–orbit coupling, which narrows the ground state's gap by 0.33 eV. Unless it is said below, a deep level stays put while those edges move, so its depth changes by that edge's shift.", "At the level (+1/0) the electron is localised on a single Bi (one with 3 O neighbours). Its energy is taken from the orbital that it fills, in the distorted cell with that orbital empty, since r²SCAN would spread it out, and moves with the conduction-band bottom from r²SCAN to HSE06. The level (0/−1) isn't settled, since if the localised electron comes out too deep, it comes out too near the conduction band. The crossing (+1/−1) doesn't depend on that, and lies 3.08 eV above the valence-band top.", "At a charge of +1, it has 1 Ta at 2.55 Å, 3 Bi at 2.73 to 2.94 Å and 5 O at 2.92 to 3.04 Å, where O had 1 Ta at 2.06 Å, 3 Bi at 2.16 to 3.04 Å and 5 O at 2.71 to 2.96 Å, and lies 0.6 Å off the site, and 2 O atoms have moved 0.8 to 0.9 Å off their sites. At a charge of −1, it has 1 Ta at 2.53 Å, 3 Bi at 2.77 to 2.95 Å and 6 O at 2.91 to 3.04 Å, where O had 1 Ta at 2.06 Å, 3 Bi at 2.16 to 3.04 Å and 6 O at 2.71 to 3.18 Å, and lies 0.4 Å off the site. At a charge of 0 the defect has the localised electron. 64% of its orbital is on one Bi, with 9% on one O nearby. The Bi's 3 bonds to O, of 2.12 to 2.17 Å, lengthen by between 0.02 and 0.48 Å. The Bi moves 0.37 Å relative to those neighbours.", "These energies put the crystal 3 meV per atom above its competing phases of other formulas, which is within the functional's error, so it is taken as level with them, which narrows the chemical potentials' range or fixes them.", "At a charge of 0 the defect can capture a hole from the valence-band top, which frees 3.02 eV. The atoms then move, by 5.9 amu^½ Å in mass-weighted distance, and give 1.23 eV to phonons, so the emission peaks at 1.78 eV. Of that relaxation, 0.22 eV is the correction for the cell's size, mostly for the ions' polarisation beyond it. The motion and its forces are only those within the cell. By the forces that set off that motion, the phonons' mean energy is 40 meV, and so the Huang–Rhys factor is 31. That makes the band 0.52 eV wide at half its height in the cold, and 0.65 eV at 300 K. The two states' parabolas cross 0.64 eV up, which is the classical barrier to capture without light. Any error in HSE06's gap passes into these energies. Stiff modes rule the phonons' mean energy, so the Huang–Rhys factor is a lower bound. The hole is taken from its band's edge, though by this method it first traps itself in this crystal, by 0.54 eV, which would lower the zero-phonon line by as much. In our tests in GaN, this method's emission peaks were 0.15 to 0.9 eV too low.", "By this method an electron also traps itself in the perfect crystal, by 0.36 eV, so no more than the rest of its depth binds it to the defect.", "These numbers aren't settled, and are only for information. Counted from the valence-band top, the runs put the level (0/−1) at 3.14 eV.", "Cl₂ and O₂ are taken as no richer than at 1000 K and 1 bar, and all else is at 0 K. With the Fermi level less than 0.01 eV above the valence-band top its energy is below zero, so it would form until it had pushed the Fermi level back.", "The charge 0 is stable by only 0.06 eV, which is within this method's error, so it may not be stable at all. Only the nearest neighbours are listed, so longer bonds may be left out. In such a compound of Bi and Ta, HSE06's gap may be too wide as well as too narrow, and the levels' depths err with it. The edges' error also passes into the formation energies of charged states, and of those with a shallow or localised carrier.", "The remaining notes are on the crystal's structure and ground state.", "The ground state's band edges weren't searched for again with spin–orbit coupling, so its gap with that may be too wide.", "Without spin–orbit coupling, a wide gap in r²SCAN of an oxide of Bi is typically within about 10% of the measured edge of absorption."]}, "run_times": {"this_property": ["Our DFT code, r²SCAN single point (56 atoms, 12 k-points): 28 s on 16 vCPUs (AMD EPYC).", "Our DFT code, HSE06 single point with band energies (56 atoms, 9 k-points, bands at 3 k-points): 6.4 min on 32 vCPUs (AMD EPYC).", "Our DFT code, r²SCAN single point with band energies (56 atoms, 32 k-points, bands at 4 k-points): 45 s on 16 vCPUs (AMD EPYC).", "Our DFT code, r²SCAN DFPT Γ-point phonons, permittivity and Born charges with their ground state (56 atoms, 12 k-points, further k-points of its own for the field's response): 12 min on 16 vCPUs (AMD EPYC).", "pydefect, finite-size charge corrections, 17 runs: 2 to 5 s each on 4 vCPUs (AMD EPYC), summing to 59 s.", "Its runs, timed or not, include those on the perfect crystal, and any on an element, but not those behind its hull of competing phases."]}}